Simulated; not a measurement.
{"formula": "AgHg2BS4", "space_group": "Pmn2_1", "property": "point defect", "of": {"defect": "S on Hg's site"}, "method": {"name": "r²SCAN supercell at one k-point, searched from several starting structures in PBEsol, corrected for its size, and set against HSE06's band edges", "program": "VASP 6.6.1, with our DFT code for the band edges and the permittivity, and pydefect 0.10.1 for the correction"}, "notes": ["Charges from +4 to 0 were calculated, in a supercell of 64 atoms whose images lie 12.1 Å apart. There, at one mean-value k-point, away from Γ, VASP relaxed 19 defect structures with PBEsol, and then, with r²SCAN, the best at each charge that the defect held. A relaxation stops, often at its first step in the second functional, once it is predicted to gain under 4 meV more in the first or 8 meV in the second, and that gain is counted. One that runs out of steps may have up to 50 meV left. The size correction (after Kumagai and Oba) uses a static permittivity of 14 to 23 by axis.", "The remaining notes are on the crystal's structure and ground state.", "r²SCAN puts Cu's and Ag's filled d levels too high, so such a compound's gap is typically 0.6 to 1.1 eV too narrow, and can close."], "caution": "Some of these results are doubtful; see the notes after them.", "values": {"host_band_gap_eV": 1.64, "stable_charges": [2, 1, 0], "further_charges_may_be_stable": true, "transition_levels": [{"charges": "+2/+1", "above_valence_band_eV": 0.25, "below_conduction_band_eV": 1.4}, {"charges": "+1/0", "above_valence_band_eV": 0.72, "below_conduction_band_eV": 0.92}], "formation_energy_with_fermi_level_at_valence_band_top_eV": {"+3": 0.87, "+2": 0.46, "+1": 0.7, "0": 1.43}, "formation_energy_with_fermi_level_in_mid_gap_eV": 1.43, "growth_for_these_energies": {"favours_the_defect": "most", "chemical_potentials_from_elements_at_0_K_eV": {"S": -0.18, "Hg": -0.3}, "in_equilibrium_with": ["the phases into which the crystal would decompose, in its place", "solid HgS from the Materials Project", "solid AgBS₂ (structure by analogy)", "solid BS₂", "solid Ag₃BS₃ (structure by analogy)"]}, "opposite_growth": {"chemical_potentials_from_elements_at_0_K_eV": {"S": -0.47, "Hg": -0.01}, "in_equilibrium_with": ["the phases into which the crystal would decompose, in its place", "elemental Ag", "solid HgS from the Materials Project", "solid AgBS₂ (structure by analogy)", "solid B₂S₃ from our own calculations"], "adds_to_formation_energy_eV": 0.59}, "unpaired_electrons": {"+2": 0, "+1": 1, "0": 0}, "capture_of_a_carrier": {"charge_before": 1, "captures": "electron", "zero_phonon_line_eV": 0.92, "relaxation_energy_eV": 0.52, "mean_phonon_energy_meV": 28, "huang_rhys_factor": null, "classical_barrier_to_nonradiative_capture_eV": 0.08, "emission_peak_if_radiative_eV": null, "emission_width_at_300_K_eV": null}}, "structure": {"cell": {"a": 7.796, "b": 6.621, "c": 6.456}, "sites": [["Ag", "2a", 0, 0.148, 0], ["Hg", "4b", 0.2432, 0.2992, 0.4694], ["B", "2a", 0, 0.8108, 0.4944], ["S", "2a", 0, 0.0816, 0.6084], ["S", "2a", 0, 0.8099, 0.1947], ["S", "4b", 0.2088, 0.6784, 0.5848]], "relaxed_in": "r²SCAN", "starting_structure": "a calculated one from the Alexandria database"}, "ground_state": {"method": "r²SCAN", "program": "our DFT code", "energy_above_hull_meV_per_atom": 29, "magnetic_order": "none"}, "notes_on_the_results": {"notes": ["Aligned by the mean electrostatic potential, HSE06's valence-band top lies 0.43 eV below r²SCAN's, and its conduction-band bottom 0.23 eV above r²SCAN's, whose gap is 0.98 eV with the supercell's settings. These values leave out spin–orbit coupling, which narrows the ground state's gap by 0.02 eV. Unless it is said below, a deep level stays put while those edges move, so its depth changes by that edge's shift.", "At a charge of +2, it has 2 S at 1.93 to 2.13 Å, where Hg had 4 S at 2.52 to 2.63 Å (of which 2 S are now 2.84 Å away), and lies 0.5 Å off the site, and one S atom has moved 1.0 Å towards the defect's site. At a charge of +1, with one unpaired electron and 64% of the atoms' spin on two S, it has 2 S at 1.94 to 2.13 Å, where Hg had 4 S at 2.52 to 2.63 Å (of which 2 S are now 2.94 to 3.24 Å away), and lies 0.8 Å off the site, and one S atom has moved 1.0 Å off its site. At a charge of 0, it has 2 S at 2.10 Å, where Hg had 4 S at 2.52 to 2.63 Å (of which 2 S are now 3.07 to 3.22 Å away), and lies 0.9 Å off the site, and one Hg atom has moved 0.8 Å off its site.", "These energies put the crystal 29 meV per atom above its competing phases of other formulas, which is within the functional's error, so it is taken as level with them, which narrows the chemical potentials' range or fixes them.", "At a charge of +1 the defect can capture an electron from the conduction-band bottom, which frees 0.92 eV. The atoms then move, by 28.9 amu^½ Å in mass-weighted distance, and give 0.52 eV to phonons, so the emission peaks at 0.40 eV. Of that relaxation, 0.12 eV is the correction for the cell's size, mostly for the ions' polarisation beyond it. The motion and its forces are only those within the cell. By the forces that set off that motion, the phonons' mean energy is 28 meV, and so the Huang–Rhys factor is 18. That makes the band 0.29 eV wide at half its height in the cold, and 0.40 eV at 300 K. The two states' parabolas cross 0.08 eV up, which is the classical barrier to capture without light. Any error in HSE06's gap passes into these energies. Stiff modes rule the phonons' mean energy, and far softer ones the atoms' motion, so that Huang–Rhys factor can't be trusted. By these energies so much of what the capture frees goes to phonons that it would hardly give light, so its peak and width are only for information. In our tests in GaN, this method's emission peaks were 0.15 to 0.9 eV too low.", "No run was made at a negative charge, since the search stops where PBEsol shows no level of the defect's own for more electrons, so such a state isn't ruled out. That near the valence-band top, and at so high a charge, (+2/+1) may not lie in the gap at all, given the error of the correction for the cell's size.", "At a charge of +3, where it isn't stable, the last carriers may be the band's own, which only so small a cell holds near the defect. The level (+2/+1) lies inside r²SCAN's own valence band, and would leave the gap if it moved with that edge to HSE06's. Only the nearest neighbours are listed, so longer bonds may be left out."], "on_the_method": {"known_error": "This sort of defect wasn't checked systematically, but donors' levels deeper than 0.1 eV were 0.4 eV from measured ones on average, and anion vacancies' 0.6 eV; formation energies were 0.5 eV off for Schottky and Frenkel pairs, nearly all in halides, and a like calculation of neutral oxygen vacancies was 0.8 eV off."}}, "run_times": {"this_property": ["Our DFT code, r²SCAN single point (16 atoms, 36 k-points): 16 s on 4 vCPUs (Intel Xeon 6975P-C).", "Our DFT code, HSE06 single point with band energies (16 atoms, 54 k-points, bands at 2 k-points): 3.2 min on 16 vCPUs (AMD EPYC).", "Our DFT code, r²SCAN single point with band energies (16 atoms, 64 k-points, bands at 4 k-points): 21 s on 4 vCPUs (AMD EPYC).", "Our DFT code, r²SCAN DFPT Γ-point phonons, permittivity and Born charges with their ground state (16 atoms, 72 k-points, 294-point k-mesh for the density and further k-points of its own for the field's response): 2.9 min on 16 vCPUs (AMD EPYC).", "Our DFT code, r²SCAN DFPT Γ-point phonons with their ground state (16 atoms, 256 k-points): 3.3 min on 16 vCPUs (AMD EPYC).", "pydefect, finite-size charge corrections, 18 runs: 2 to 3 s each on 4 vCPUs (AMD EPYC), summing to 51 s.", "Its runs, timed or not, include those on the perfect crystal, and any on an element, but not those behind its hull of competing phases."]}}